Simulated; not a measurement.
{"formula": "CaNi2(O2)(PO4)2", "space_group": "Fddd", "property": "electric field gradients and quadrupole couplings", "method": {"name": "r²SCAN+U (U = 2.4 eV on Ni)", "program": "our DFT code", "known_error": "In our tests on 74 crystals, none a known magnet or with a U, 83 quadrupole couplings lay typically 10% from the measured ones, but small ones can be far off, and in four salts with nearly degenerate d orbitals Fe's Mössbauer splittings were mostly 1.6 to 3 times too large."}, "notes": ["The gradients are for atoms at rest. Vzz is the tensor's principal value of largest size. A coupling is the size of eQVzz/h, for the isotope's tabulated quadrupole moment Q (Stone, IAEA, INDC(NDS)-0833, 2021). A site's number counts its element's sites in the structure's order.", "The gradient at Ni is less sure than the known error says. In our repeats of gradients over 0.3 × 10²¹ V/m² that passed our other checks, our DFT code's and VASP's sizes differed by over a quarter at 17 of 48 sites of Ni and 12 of 44 of Ir, against 4% of all others.", "The gradients are those of the magnetic state, whose order, uneven filling of the orbitals or slight distortion can give a site a gradient or an asymmetry that the structure's symmetry forbids. Where it makes a site's atoms differ, the largest is given. An NQR line leaves out the hyperfine field of that order, which would split it.", "The remaining notes are on the crystal's structure and ground state.", "r²SCAN+U can choose the wrong magnetic order, or give one to a crystal that really has none."], "caution": "Some of these results are doubtful; see the notes after them.", "structure": {"origin_choice": 2, "cell": {"a": 6.985, "b": 12.548, "c": 14.923}, "sites": [["Ca", "8a", 0.125, 0.125, 0.125], ["Ni", "16d", 0.5, 0.5, 0.5], ["P", "16g", 0.125, 0.125, 0.3314], ["O", "16g", 0.125, 0.125, 0.5828], ["O", "32h", 0.0491, 0.3622, 0.5191], ["O", "32h", 0.1, 0.0256, 0.8596]], "relaxed_in": "r²SCAN+U (U = 2.4 eV on Ni)", "starting_structure": "a calculated one from the Alexandria database"}, "values": {"sites": {"Ca": {"Vzz_1e21_V_per_m2": -0.66, "asymmetry": 0.41, "isotope": "43Ca", "quadrupole_coupling_size_MHz": 0.655, "highest_NQR_line_MHz": 0.138}, "Ni": {"Vzz_1e21_V_per_m2": 12.3, "asymmetry": 0.21, "isotope": "61Ni", "quadrupole_coupling_size_MHz": 48.0, "highest_NQR_line_MHz": 24.2}, "P": {"Vzz_1e21_V_per_m2": 0.75, "asymmetry": 0.48}, "O1": {"Vzz_1e21_V_per_m2": 19.4, "asymmetry": 0.47, "Vzz_axis": "along c (towards a neighbouring O)", "isotope": "17O", "quadrupole_coupling_size_MHz": 12.0, "highest_NQR_line_MHz": 3.47}, "O2": {"Vzz_1e21_V_per_m2": 9.1, "asymmetry": 0.45, "Vzz_axis": "at 15° to its shortest bond (to P)", "isotope": "17O", "quadrupole_coupling_size_MHz": 5.64, "highest_NQR_line_MHz": 1.63}, "O3": {"Vzz_1e21_V_per_m2": 8.56, "asymmetry": 0.86, "Vzz_axis": "at 17° to its shortest bond (to P)", "isotope": "17O", "quadrupole_coupling_size_MHz": 5.3, "highest_NQR_line_MHz": 1.43}}}, "ground_state": {"method": "r²SCAN+U", "program": "our DFT code", "energy_above_hull_meV_per_atom": null, "magnetic_order": "ferrimagnetic"}, "notes_on_the_results": {"notes": ["By Löwdin's projections, O1's p orbital along the axis of Vzz holds 1.14 electrons, and the two across it 1.60 each on average; O2's p orbital along the axis of Vzz holds 1.57 electrons, and the two across it 1.78 each on average; O3's p orbital along the axis of Vzz holds 1.57 electrons, and the two across it 1.78 each on average. These counts move charge from anions to cations, so they compare only between sites with like neighbours, and to about 0.03 electron. In our tests such counts followed large changes of a gradient, but not always those of about 10%.", "At Ca, Ni and P, a coarser mesh of k-points may change the gradient by up to a quarter, or by 0.04 × 10²¹ V/m² where it is small.", "Where the asymmetry is near 1, Vzz's sign and axis say little.", "The remaining notes are on the crystal's structure and ground state.", "The crystal holds O₂ or O₃ units that are hardly reduced. They gain from oxygen's fitted energy without having reacted, so it looks more stable than it is.", "The electrons with a U may settle in several states, and this is the lowest that a search found in this cell.", "The ground state's Fermi level lies about 1.1 eV below a gap of about 1.4 eV, with 4 holes between them for every 30 atoms. The crystal's O₂ or O₃ groups have unpaired electrons, which r²SCAN+U spreads into a band. The superoxides of K, Rb and Cs are really insulators (Kováčik et al., 2012, arXiv:1206.1423), and this crystal may well be one too."]}, "run_times": {"this_property": ["Our DFT code, r²SCAN+U single point with electric field gradients, 2 runs (30 atoms, spin-polarised): 74 s (180 k-points) and 2.4 min (320 k-points) on 16 vCPUs (Intel Xeon).", "Our DFT code, r²SCAN+U single point (30 atoms, 300 k-points, spin-polarised): 3.7 min on 16 vCPUs (Intel Xeon).", "Together these used 2.0 vCPU-hours."]}}